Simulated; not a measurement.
{"step": "CH3CH2CH* → CH3CH2C* + H*", "face": "CsCl-type RuSi(110)", "about": "Part of a network of reactions for the thermal atomic layer deposition of RuSi on itself. The slab was cut from the crystal at rev-vdW-DF2's lattice (a = 2.931 Å), and is 6.3 Å thick, with its lowest 50% of atoms held and Ru and Si outermost. In rev-vdW-DF2 it had the lowest surface energy of 8 endings of 5 low-index faces that aren't polar, each in its smallest cell, at chemical potentials midway between those of the film's equilibria with its two neighbouring solids. In rev-vdW-DF2's tests of this slab with Cl, CO and an adatom, a finer k-mesh than the energies' moved an energy of adsorption by up to 0.03 eV (1.5%), a wider cell (where the site was the same) by 0.02 eV (1.1%), and more held layers by 0.04 eV (2.2%), where the percentages are of those energies' mean size. The film is taken to be this form of the crystal, though it may grow in another, or be amorphous.", "method": "Plane-wave PAW DFT in our DFT code. rev-vdW-DF2 made the structures and vibrations, from starts that learned potentials proposed, and r²SCAN+rVV10, optB88-vdW and RPBE are single points on those structures. optB88-vdW is close kin to rev-vdW-DF2, so their agreement shows little, and RPBE has no dispersion, so it binds large fragments too weakly. A star marks what is adsorbed. Each fragment is alone in its cell on a clean face, where a film that grows is crowded and rough. Energies are electronic, with no zero-point energy unless they say so. The slab is Ru32Si32, with its lowest 32 atoms held, in a cell of 0.97 nm² by 25 Å, with a dipole correction. Its k-mesh is 2×2 shifted for structures and 3×3 for energies, which are extrapolated from a Gaussian smearing of 0.2 eV. Each energy had a search for lower electronic states. rev-vdW-DF2's also tested for a magnet, and the other methods have spin only where it found one. Wavenumbers are with the slab held still, so by the reduced mass the stretch of a bond to one of its atoms is too low, by up to about half where that atom is much the lighter. Reactants and products are each at their lowest found, and apart, from runs that aren't among those timed here. Atoms count as bonded within 1.22 times the sum of their covalent radii plus 0.1 Å, and hollows of different stacking aren't told apart.", "search": "The learned potential PET-MAD began 18 scans and 40 guesses with the bonds half made, and refined the lowest, which it also tried at 24 other places. Another learned potential climbed from 32 copies of the lowest tops. DFT tried 2 of the lowest paths, and a lower one may exist. Moves between sites and conformers are taken to be faster than the step. One calculator jumped between all these structures, which is the likely cause of any warning on its trajectory's energy.", "known_errors": ["Against 15 barriers of small molecules on Ru, Rh, Ir and NiAl, derived from measurements (three are those of functionals that match molecular beams, one of them RPBE), the mean absolute error was 0.41 eV (46% of the mean size) in rev-vdW-DF2, 0.50 (55%) in r²SCAN+rVV10, 0.35 (39%) in optB88-vdW and 0.16 (18%) in RPBE. On average rev-vdW-DF2 put the 7 from the gas 0.56 eV (77%) too low, the 5 splittings on the surface 0.29 eV (31%) too low and the 3 recombinations 0.28 eV (22%) too high. In rev-vdW-DF2, 29 differences between them of over 0.2 eV (0.87 on average) were 58% off, and 86% had the right sign. So rev-vdW-DF2 missed our pass mark (0.2 eV and 25%, with differences under 50% off and 85% right in sign). RPBE met it. Trends between faces are barely tested. No measured case had a halogen, a precursor or a large ligand, or was on Mo or a silicide.", "A random 162 steps were searched again on PET-MAD alone, about three times as hard and from another seed. In rev-vdW-DF2 its top was over 0.1 eV lower (about 14% of a typical barrier) in 24, and that much higher in 11. Only 10 of the lower ones were converged saddles that lead to the products, and those were at most 0.5 eV lower.", "As a test of the program alone, VASP made r²SCAN+rVV10 single points on the same structures for 1099 steps of smaller fragments without spin. Its barriers differed from our DFT code's by a mean 0.004 eV (0.6% of their mean size), and by at most 0.03."], "outcome": "The top is a saddle that was converged on DFT's forces, with a negative curvature along its mode. DFT relaxations from its two sides gave the structures before and after it. Those could stop at 0.05 eV/Å, so either may be a shelf and no true minimum.", "top_above_the_reactants_eV": {"rev-vdW-DF2": 0.17, "r²SCAN+rVV10": 0.21, "optB88-vdW": 0.2, "RPBE": 0.25, "range": "0.08 eV, 39% of their mean size (0.04 eV without RPBE)"}, "reaction_energy_eV": {"rev-vdW-DF2": -0.13, "r²SCAN+rVV10": -0.08, "optB88-vdW": -0.13, "RPBE": -0.04, "range": "0.09 eV, of values near zero (0.05 eV without RPBE)", "signs": "agree"}, "rates": {"about": "By transition-state theory, at kT/h over the highest in free energy of the top and the two sides, with no tunnelling, diffusion or count of equivalent paths. Where two fragments meet, a constant is per site, and is to be multiplied by both coverages. The adsorbate's atoms vibrate harmonically on a rigid slab, with imaginary modes and those under 50 cm⁻¹ raised to that, which understates the entropy of what is loosely bound.", "°C": [200, 300, 400], "forward": {"rev-vdW-DF2_zero_point_change_to_the_top_eV": -0.09, "rev-vdW-DF2_prefactor_over_the_top_at_300_°C_per_s": "4.5e+12", "log10_rate_constant_per_s": {"rev-vdW-DF2": [11.7, 11.9, 12.1], "r²SCAN+rVV10": [11.3, 11.6, 11.8], "optB88-vdW": [11.4, 11.7, 11.9], "RPBE": [11.0, 11.3, 11.6], "range": [0.7, 0.6, 0.5], "range_without_RPBE": [0.4, 0.3, 0.3]}}, "backward": {"rev-vdW-DF2_zero_point_change_to_the_top_eV": 0.0, "rev-vdW-DF2_prefactor_over_the_top_at_300_°C_per_s": "2.6e+12", "log10_rate_constant_per_s": {"rev-vdW-DF2": [9.1, 9.7, 10.1], "r²SCAN+rVV10": [9.2, 9.8, 10.2], "optB88-vdW": [8.8, 9.4, 9.9], "RPBE": [9.3, 9.9, 10.3], "range": [0.5, 0.5, 0.4], "range_without_RPBE": [0.4, 0.4, 0.3]}}}, "in_rev-vdW-DF2": {"apart": {"CH3CH2CH*": "C to 2 Ru and 1 Si; H to 1 Ru", "CH3CH2C*": "C to 2 Ru and 1 Si", "H*": "H to 1 Ru"}, "along_the_path": {"before": {"eV_against_the_top_on_the_structures_mesh": -0.18, "parting_C1–H2_Å": 1.19, "bonded": "C to 2 Ru and 1 Si; H to 1 Ru"}, "top": {"eV_against_the_top_on_the_structures_mesh": 0.0, "parting_C1–H2_Å": 1.57, "bonded": "C to 2 Ru and 1 Si; H to 1 Ru"}, "after": {"eV_against_the_top_on_the_structures_mesh": -0.3, "parting_C1–H2_Å": 2.4, "bonded": "C to 2 Ru and 1 Si; H to 1 Ru"}}, "at_the_top": {"bonds_to_the_slab_Å": {"C1–Si(s)": [1.86], "C1–Ru(s)": [2.12, 2.18], "H2–Ru(s)": [1.65]}, "own_bonds_Å": {"C1–C3": 1.52, "C3–H4": 1.11, "C3–H5": 1.1, "C3–C6": 1.53, "C6–H7": 1.1, "C6–H8": 1.1, "C6–H9": 1.1}, "bader_charge_e": -0.94, "bader_charges_e": {"C1": -0.99, "H2": -0.04, "C3": 0.07, "H4": 0.0, "H5": 0.01, "C6": 0.02, "H7": -0.01, "H8": -0.0, "H9": -0.01}, "work_function_eV": {"clean": 5.14, "with_it": 4.74}, "d_band_centre_of_the_bonded_atoms_when_clean_eV": -1.33, "largest_move_of_a_slab_atom_Å": 0.27, "wavenumbers_cm-1": "694i 81 95 183 249 264 364 429 459 642 765 908 1036 1046 1057 1236 1283 1356 1403 1439 1445 1964 2887 2929 2937 2998 3013", "structure_Å": "C1 0.00 0.00 1.17; H2 -0.22 -1.51 1.55; C3 0.08 0.32 2.66; H4 -0.84 -0.04 3.15; H5 0.06 1.42 2.76; C6 1.31 -0.25 3.37; H7 2.23 0.17 2.96; H8 1.27 -0.01 4.45; H9 1.35 -1.35 3.27; Si(s) -1.23 0.79 0.03; Ru(s) -0.03 -1.80 -0.06; Ru(s) 1.60 0.56 -0.11"}}, "run_times": ["a search for a fragment's poses with the learned potential PET-MAD (73 atoms): 337 s on 16 vCPUs (AMD EPYC).", "a search for a step's saddles with the learned potential PET-MAD (73 atoms): 596 s on 16 vCPUs (AMD EPYC).", "rev-vdW-DF2 search for a saddle and its ends in our DFT code, with the learned potential PET-MAD choosing the steps, 2 runs (73 atoms): 205 to 284 s each on 16 vCPUs (AMD EPYC, Intel Xeon).", "rev-vdW-DF2 relaxation of a slab in our DFT code (64 atoms): 22 s on 16 vCPUs (AMD EPYC).", "rev-vdW-DF2 single point on a slab in our DFT code, with a search for lower electronic states, 3 runs (64 to 73 atoms): 13 to 234 s each on 16 vCPUs (AMD EPYC).", "r²SCAN+rVV10 single point on a slab in our DFT code, with a search for lower electronic states, 2 runs (64 to 73 atoms): 79 to 94 s each on 16 vCPUs (AMD EPYC).", "optB88-vdW single point on a slab in our DFT code, with a search for lower electronic states, 2 runs (64 to 73 atoms): 22 to 29 s each on 16 vCPUs (AMD EPYC).", "RPBE single point on a slab in our DFT code, with a search for lower electronic states, 2 runs (64 to 73 atoms): 19 to 88 s each on 16 vCPUs (AMD EPYC, Intel Xeon).", "searches for saddles and their ends with a learned potential, and not DFT (73 atoms): 13 s on one shared H100.", "rev-vdW-DF2 force constants of an adsorbate by finite differences in our DFT code, 2 runs (73 atoms): 458 to 731 s each on 16 vCPUs (Intel Xeon)."]}